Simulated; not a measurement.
{"formula": "NaF", "space_group": "Fm-3m", "property": "the elastic constants, and the bulk, shear and Young's moduli", "method": {"name": "small strains, starting from the crystal as relaxed in PBEsol", "program": "our DFT code", "run_in": "PBEsol", "as_run": ["Our DFT code strained the relaxed crystal, in PBEsol."], "in_general": "The cell is strained slightly along each independent direction, its atoms are relaxed, and the elastic constants are read from the stresses, in the ground state's own method and magnetic order. The moduli are Hill's means for a dense polycrystal at 0 K. They say how a perfect crystal gives at first, and nothing of when it yields or breaks. Our DFT code, VASP or ABINIT gives the forces and stresses, and our own scripts fit the constants to them. Outside our DFT code they also relax the atoms, and they correct VASP's stress for its cutoff."}, "notes": ["Our DFT code strained the relaxed crystal, in PBEsol."], "values": {"bulk_modulus_in_GPa": 49, "shear_modulus_in_GPa": 32, "Young's_modulus_in_GPa": 78}, "structure": {"cell": {"a": 4.628}, "sites": [["Na", "4a", 0, 0, 0], ["F", "4b", 0.5, 0.5, 0.5]], "relaxed_in": "PBEsol", "starting_structure": "a measured one from the Crystallography Open Database"}, "notes_on_the_results": {"notes": ["Elastic constants in GPa (atoms relaxed under strains of about 1%): C₁₁ = 102, C₁₂ = 22.1, C₄₄ = 27.2.", "A polycrystal, by Hill's mean: bulk modulus 48.7 GPa, shear modulus 31.7 GPa, Young's modulus 78.1 GPa, Poisson's ratio 0.23."]}, "run_times": {"this_calculation": ["Our DFT code, PBEsol relaxation in a fixed cell for the elastic constants, 2 runs (2 atoms, 9×9×9 k-mesh, 1 step): 1 to 3 s each on 4 vCPUs (Intel Xeon)."]}}